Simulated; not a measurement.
{"material": "amorphous In₁₁Se₈₉", "family": "selector and phase-change alloys", "design": {"base": "Se", "second": "In", "second_percent": 11, "third": null, "third_percent": 0, "fourth": null, "fourth_percent": 0}, "nominal_atomic_percent": {"In": 11.0, "Se": 89.0}, "method": "One cell of this glass. A learned potential (a NEP) made a melt of about 100 atoms at 1400 K. The DFT code then cooled it on r²SCAN+rVV10's own forces, from 1200 to 300 K at 14 K/ps under 0.3 GPa, at Γ, with large-core PAW datasets, a cutoff of 300 eV, a smearing of 0.15 eV, steps of 10 fs and a loose convergence of the electrons. It then relaxed the atoms and the volume at 0 K, with its usual datasets. One cell's values scatter about the glass's. The load was chosen to bring six trial glasses near their measured densities when a learned potential cooled them. So fast a quench leaves more disorder than a real glass has, and the composition may really crystallise or unmix. The DFT code calculated the cells in r²SCAN+rVV10 at Γ, without spin. A cell counts as relaxed if no force is over 0.15 eV/Å. A learned potential proposes how the ions follow a strain or a field, and directions in which it slides are pinned. That can leave one cell's modulus a fifth too high. The moduli are Voigt's averages, an upper bound. Neighbours are counted within 0.4 Å of the sum of their covalent radii but not across four-membered rings, and their means are over the atoms. The mean bond length averages each kind of bond's median. The formation energy is from the elements' crystals, in the same build and at the same cutoff but on their own k-meshes, with no correction. The electrons' responses are plain r²SCAN's. ε∞ and the Born charges are by perturbation theory, on a shifted 2×2×2 mesh. The spectrum is the DFT code's, of independent electrons on a 2×2×2 mesh, with the empty bands raised by HSE06's shift. Tauc's line is fitted where α is 100,000 to 400,000 per cm. The index is at 1550 nm, from that spectrum alone. The index leaves out the defects' absorption, below the Tauc gap or under 0.25 eV in r²SCAN. From that cut up to the foot of the range of Tauc's fit, or to 0.2 eV above the cut if that is higher, ε₂ is capped by a curve of Tauc's form, (1 − cut/E)², which is scaled to meet the spectrum there, so that ε₂ falls to zero with no step. That shape is a choice. The cut, and the share of ε₂ that the cap keeps, are the whole glass's. A nearly gapless cell's index can be a fifth from the others'.", "check_against_measurements": "None of these values has been checked against measurements.", "atoms_in_the_cell": {"In": 12, "Se": 92}, "density_g_per_cm3": 4.544, "youngs_modulus_gpa": null, "mean_coordination": 2.385, "mean_bond_length_angstrom": 2.476, "formation_energy_ev_per_atom": -0.095, "static_dielectric_constant": 10.547, "refractive_index": 2.652, "tauc_gap_ev": 1.578, "bulk_modulus_gpa": null, "shear_modulus_gpa": null, "electronic_dielectric_constant": 7.282, "hse06_gap_between_levels_at_gamma_ev": 1.669, "failures": [], "structure_relaxed_by_dft": {"cubic_cell_side_angstrom": 14.672, "positions_angstrom": {"In": [[12.675, 6.722, 3.732], [5.727, 2.274, 4.954], [13.905, 12.41, 4.003], [13.066, 4.174, 11.037], [14.179, 7.575, 11.078], [11.154, 14.628, 6.749], [9.57, 3.419, 6.879], [2.875, 14.185, 5.121], [12.819, 6.265, 14.545], [12.499, 11.396, 7.547], [10.37, 6.251, 9.609], [1.052, 8.839, 4.231]], "Se": [[8.286, 10.36, 7.944], [5.422, 11.961, 6.956], [12.806, 3.294, 4.831], [3.769, 5.22, 14.459], [0.265, 11.961, 8.173], [5.2, 2.857, 10.718], [10.075, 0.373, 1.575], [5.273, 4.158, 3.253], [4.24, 14.342, 2.954], [5.321, 5.211, 11.065], [6.451, 6.904, 5.413], [1.113, 11.171, 5.26], [14.301, 2.443, 14.324], [7.753, 9.633, 2.082], [5.215, 13.027, 11.297], [10.632, 1.609, 14.338], [11.911, 12.321, 12.354], [7.504, 0.376, 7.954], [2.64, 11.249, 1.719], [6.901, 7.044, 14.061], [11.135, 2.219, 8.667], [4.688, 9.685, 6.426], [0.229, 0.173, 4.761], [3.131, 2.19, 5.613], [5.398, 1.013, 14.167], [11.735, 8.943, 7.372], [0.017, 1.789, 1.878], [9.269, 13.077, 0.535], [10.251, 4.628, 1.115], [13.45, 9.127, 2.781], [6.404, 11.628, 2.27], [10.716, 12.886, 8.87], [14.033, 12.802, 1.468], [3.724, 5.422, 6.718], [5.181, 9.267, 11.906], [11.644, 12.396, 5.213], [2.917, 1.995, 7.952], [12.257, 8.929, 12.224], [10.168, 6.751, 4.152], [8.708, 7.888, 10.722], [2.724, 9.167, 7.474], [3.033, 7.913, 9.513], [7.03, 2.66, 7.302], [5.045, 11.09, 10.192], [6.067, 5.683, 7.379], [14.612, 5.504, 12.725], [10.421, 4.211, 11.528], [3.33, 5.719, 12.19], [13.685, 2.865, 6.948], [13.701, 8.925, 0.313], [10.736, 2.107, 4.888], [4.833, 7.093, 0.651], [9.969, 6.909, 1.798], [2.219, 0.411, 12.323], [2.389, 10.289, 14.252], [9.577, 2.214, 10.483], [8.611, 14.118, 6.147], [6.656, 1.843, 12.182], [10.922, 7.144, 13.026], [1.295, 8.279, 14.659], [1.775, 2.244, 10.899], [1.034, 5.006, 4.999], [10.813, 11.422, 1.156], [3.138, 7.513, 3.546], [1.809, 5.698, 2.903], [0.229, 13.087, 10.285], [8.051, 3.828, 0.912], [13.345, 4.969, 1.972], [14.034, 0.454, 6.967], [11.612, 13.951, 10.848], [6.323, 14.596, 4.117], [7.351, 8.417, 8.882], [14.21, 2.011, 10.212], [3.257, 1.743, 14.015], [7.213, 5.348, 3.836], [9.697, 10.481, 3.026], [9.502, 5.895, 7.216], [8.476, 11.286, 11.383], [5.85, 10.413, 13.747], [14.369, 11.711, 12.025], [2.573, 4.394, 8.39], [3.503, 13.168, 7.397], [7.2, 4.798, 13.61], [7.691, 13.442, 11.479], [13.026, 6.097, 9.213], [12.735, 0.84, 13.612], [4.478, 10.413, 2.894], [1.106, 14.392, 1.625], [9.678, 9.454, 6.309], [1.492, 9.183, 10.759], [8.252, 10.46, 13.579], [14.408, 6.901, 5.73]]}}, "notes_on_the_results": {"why_null": "Values of youngs_modulus_gpa, bulk_modulus_gpa and shear_modulus_gpa that aren't known to be sound are left out."}, "run_times": ["melt and quench on a learned NEP in LAMMPS, and an anneal on PET-MAD-S 1.6, of which only 4 hot melts are used here, 6 runs (97 to 104 atoms): 1,015 to 1,123 s each on 4 vCPUs (AMD EPYC).", "r²SCAN+rVV10 dynamics in the DFT code, for one of a quench's four stages, 16 runs (97 to 104 atoms): 1,885 to 5,793 s each on 16 vCPUs (AMD EPYC, Intel Xeon).", "r²SCAN+rVV10 relaxation, 4 runs (97 to 104 atoms): 163 to 659 s each on 8 vCPUs (AMD EPYC, Intel Xeon).", "r²SCAN+rVV10 elastic constants in the DFT code, with the ions' moves proposed by the learned potential PET-MAD-S 1.6, 3 runs (97 to 104 atoms): 253 to 409 s each on 16 vCPUs (AMD EPYC, Intel Xeon).", "r²SCAN optical spectrum and HSE06 levels in the DFT code, 4 runs (97 to 104 atoms): 118 to 320 s each on 16 vCPUs (AMD EPYC, Intel Xeon).", "elastic constants in the DFT code, with no result: 138 s on 16 vCPUs (AMD EPYC).", "r²SCAN response to a field in the DFT code, 4 runs (97 to 104 atoms): 650 to 1,196 s each on 16 vCPUs (Intel Xeon).", "r²SCAN+rVV10 force constants in the DFT code, along moves proposed by the learned potential PET-MAD-S 1.6, 3 runs (97 to 104 atoms): 95 to 265 s each on 16 vCPUs (AMD EPYC, Intel Xeon).", "r²SCAN+rVV10 force constants in the DFT code, with no result: 146 s on 16 vCPUs (AMD EPYC)."]}